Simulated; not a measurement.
{"material": "amorphous Tb₂O₃ on GaN", "family": "amorphous insulators on GaN and silicon carbide", "design": {"channel": "GaN", "host": "Tb", "guest": null, "share": 0.5, "nitrogen": 0}, "what": "one periodic stack of partly crystallised Tb₂O₃ and GaN(0001), with two interfaces", "formula": "Ga120Tb40H18N120O69", "method": "Quenched from the melt with the learned potential PET-MAD, and partly relaxed in r²SCAN (our DFT code) with the channel's inner planes held. The barriers use this stack's line-up, HSE06 edges for the channel, and dielectric-dependent PBE0 edges for the vibrating glass. The channel is two mirrored halves, whose backs are capped with hydrogen and face each other across a gap.", "check_against_measurements": {"summary": "Barriers for holes were compared with 18 photoemission values from three groups, mostly of simple oxides on GaN. A change of insulator within one group's values was 0.63 eV off, against 1.03 eV for predicting no change, but among the metal oxides alone it was hardly better than predicting no change. Barriers for electrons failed the same check (1.6 eV off, no better than no change), and oxynitrides, the interface's own dipole and the other properties are unchecked.", "properties": {"barrier for holes": {"bar": "missed, with an error in a change of 0.63 eV, where 0.5 was allowed and predicting no change gives 1.03", "least_change_taken_as_resolved": "0.65 eV"}}, "failed": {"barrier for electrons": "an error in a change of 1.63 eV, against a bar of 0.50 and 1.60 for predicting no change"}}, "known_limit": "Against 12 measured cases on GaN and SiC, ten of this method's conduction edges were within about 0.8 eV, as often high as low. MgO's was about 3 eV too low, and that of an oxide of Al and Ti 1.5 eV too high. So a change in the barrier for electrons between insulators was no better than predicting none. Where our DFT code holds a lanthanide's 4f shell in the core, it uses pslibrary's PAW files with an added f projector. That projector was set by agreement with VASP, so a repeat in VASP isn't wholly independent.", "caveats": ["The learned potential treated Tb as Y. DFT has Tb with its 4f shell in the core, so the edges leave out any 4f levels.", "By our own rule, a cell is partly crystallised if its cations' strongest Bragg peak is over half a perfect crystal's. Glassy ones have 0.15 to 0.4 of it, and some lie between.", "The hybrid's gaps of these glasses can miss those of real films by about 2 eV either way. Silica's is 9.9 eV against a measured 8.9 (Afanas'ev and Stesmans, 2000), and MgO's barriers on GaN are 2.3 eV for holes and 0.1 for electrons, against a measured 1.2 and 2.8 (Supardan and colleagues, 2019)."], "quench_ps": 13.8, "partly_crystallised": true, "strongest_bragg_peak_of_the_cations": 0.59, "barriers_ev": {"electrons": 0.749, "holes": 1.257}, "r2scan_gap_at_one_k_point_ev": 2.234, "largest_force_left_ev_angstrom": 0.043, "structure_from_learned_potential": {"lattice_angstrom": [[9.567, 5.524, 0.0], [-9.567, 5.524, 0.0], [0.0, 0.0, 45.603]], "sites_fractional": [["Ga", 0.9967, 0.4981, 0.6149], ["Ga", 0.1659, 0.8357, 0.6166], ["Ga", 0.9982, 0.9985, 0.6171], ["Ga", 0.1624, 0.3318, 0.6157], ["Ga", 0.3292, 0.6639, 0.6154], ["Ga", 0.3282, 0.1639, 0.6149], ["Ga", 0.4965, 0.4991, 0.616], ["Ga", 0.662, 0.8313, 0.6162], ["Ga", 0.4959, 0.9958, 0.6118], ["Ga", 0.6648, 0.3335, 0.6151], ["Ga", 0.8299, 0.6672, 0.6161], ["Ga", 0.8332, 0.1665, 0.6139], ["N", 0.1638, 0.6672, 0.6019], ["N", 0.3291, 0.9994, 0.6003], ["N", 0.1623, 0.1649, 0.6017], ["N", 0.3303, 0.4984, 0.6013], ["N", 0.4966, 0.8281, 0.6005], ["N", 0.4966, 0.3314, 0.6015], ["N", 0.6633, 0.6661, 0.6018], ["N", 0.8307, 0.9964, 0.6018], ["N", 0.6649, 0.1662, 0.6008], ["N", 0.8308, 0.5002, 0.6014], ["N", 0.9976, 0.833, 0.6019], ["N", 0.999, 0.3343, 0.6005], ["Ga", 0.1665, 0.6672, 0.5588], ["Ga", 0.3318, 0.9997, 0.5579], ["Ga", 0.1657, 0.1662, 0.5587], ["Ga", 0.3331, 0.4998, 0.5586], ["Ga", 0.4998, 0.8318, 0.558], ["Ga", 0.4995, 0.3331, 0.5586], ["Ga", 0.6663, 0.6667, 0.5589], ["Ga", 0.8333, 0.9989, 0.5588], ["Ga", 0.6669, 0.1673, 0.558], ["Ga", 0.8332, 0.5004, 0.5585], ["Ga", 0.9998, 0.8335, 0.559], ["Ga", 0.0005, 0.3339, 0.5581], ["N", 0.0, 0.5, 0.5443], ["N", 0.1667, 0.8333, 0.5443], ["N", 0.0, 0.0, 0.5443], ["N", 0.1667, 0.3333, 0.5443], ["N", 0.3333, 0.6667, 0.5443], ["N", 0.3333, 0.1667, 0.5443], ["N", 0.5, 0.5, 0.5443], ["N", 0.6667, 0.8333, 0.5443], ["N", 0.5, 0.0, 0.5443], ["N", 0.6667, 0.3333, 0.5443], ["N", 0.8333, 0.6667, 0.5443], ["N", 0.8333, 0.1667, 0.5443], ["Ga", 0.0, 0.5, 0.5014], ["Ga", 0.1667, 0.8333, 0.5014], ["Ga", 0.0, 0.0, 0.5014], ["Ga", 0.1667, 0.3333, 0.5014], ["Ga", 0.3333, 0.6667, 0.5014], ["Ga", 0.3333, 0.1667, 0.5014], ["Ga", 0.5, 0.5, 0.5014], ["Ga", 0.6667, 0.8333, 0.5014], ["Ga", 0.5, 0.0, 0.5014], ["Ga", 0.6667, 0.3333, 0.5014], ["Ga", 0.8333, 0.6667, 0.5014], ["Ga", 0.8333, 0.1667, 0.5014], ["N", 0.1667, 0.6667, 0.4873], ["N", 0.3333, 1.0, 0.4873], ["N", 0.1667, 0.1667, 0.4873], ["N", 0.3333, 0.5, 0.4873], ["N", 0.5, 0.8333, 0.4873], ["N", 0.5, 0.3333, 0.4873], ["N", 0.6667, 0.6667, 0.4873], ["N", 0.8333, 1.0, 0.4873], ["N", 0.6667, 0.1667, 0.4873], ["N", 0.8333, 0.5, 0.4873], ["N", 0.0, 0.8333, 0.4873], ["N", 1.0, 0.3333, 0.4873], ["Ga", 0.1667, 0.6667, 0.4444], ["Ga", 0.3333, 1.0, 0.4444], ["Ga", 0.1667, 0.1667, 0.4444], ["Ga", 0.3333, 0.5, 0.4444], ["Ga", 0.5, 0.8333, 0.4444], ["Ga", 0.5, 0.3333, 0.4444], ["Ga", 0.6667, 0.6667, 0.4444], ["Ga", 0.8333, 1.0, 0.4444], ["Ga", 0.6667, 0.1667, 0.4444], ["Ga", 0.8333, 0.5, 0.4444], ["Ga", 0.0, 0.8333, 0.4444], ["Ga", 1.0, 0.3333, 0.4444], ["N", 0.0, 0.5, 0.4304], ["N", 0.1667, 0.8333, 0.4304], ["N", 0.0, 0.0, 0.4304], ["N", 0.1667, 0.3333, 0.4304], ["N", 0.3333, 0.6667, 0.4304], ["N", 0.3333, 0.1667, 0.4304], ["N", 0.5, 0.5, 0.4304], ["N", 0.6667, 0.8333, 0.4304], ["N", 0.5, 0.0, 0.4304], ["N", 0.6667, 0.3333, 0.4304], ["N", 0.8333, 0.6667, 0.4304], ["N", 0.8333, 0.1667, 0.4304], ["Ga", 0.0, 0.5, 0.3875], ["Ga", 0.1667, 0.8333, 0.3875], ["Ga", 0.0, 0.0, 0.3875], ["Ga", 0.1667, 0.3333, 0.3875], ["Ga", 0.3333, 0.6667, 0.3875], ["Ga", 0.3333, 0.1667, 0.3875], ["Ga", 0.5, 0.5, 0.3875], ["Ga", 0.6667, 0.8333, 0.3875], ["Ga", 0.5, 0.0, 0.3875], ["Ga", 0.6667, 0.3333, 0.3875], ["Ga", 0.8333, 0.6667, 0.3875], ["Ga", 0.8333, 0.1667, 0.3875], ["N", 0.1667, 0.6667, 0.3734], ["N", 0.3333, 1.0, 0.3734], ["N", 0.1667, 0.1667, 0.3734], ["N", 0.3333, 0.5, 0.3734], ["N", 0.5, 0.8333, 0.3734], ["N", 0.5, 0.3333, 0.3734], ["N", 0.6667, 0.6667, 0.3734], ["N", 0.8333, 1.0, 0.3734], ["N", 0.6667, 0.1667, 0.3734], ["N", 0.8333, 0.5, 0.3734], ["N", 0.0, 0.8333, 0.3734], ["N", 1.0, 0.3333, 0.3734], ["H", 0.3333, 1.0, 0.3511], ["H", 0.1667, 0.1667, 0.3511], ["H", 0.3333, 0.5, 0.3511], ["H", 0.5, 0.8333, 0.3511], ["H", 0.6667, 0.6667, 0.3511], ["H", 0.6667, 0.1667, 0.3511], ["H", 0.8333, 0.5, 0.3511], ["H", 0.0, 0.8333, 0.3511], ["H", 1.0, 0.3333, 0.3511], ["Ga", 0.004, 0.5144, 0.9992], ["Ga", 0.1824, 0.8403, 0.9989], ["Ga", 0.0104, 0.9974, 0.9996], ["Ga", 0.1659, 0.3401, 0.0017], ["Ga", 0.3392, 0.6698, 0.9978], ["Ga", 0.3389, 0.1685, 0.0083], ["Ga", 0.4932, 0.4929, 0.9994], ["Ga", 0.6768, 0.8353, 1.0], ["Ga", 0.5128, 0.0038, 0.9964], ["Ga", 0.6727, 0.3348, 0.9986], ["Ga", 0.8348, 0.6672, 0.0006], ["Ga", 0.844, 0.1689, 0.9997], ["N", 0.1768, 0.6733, 0.014], ["N", 0.3467, 0.0053, 0.0143], ["N", 0.1715, 0.1714, 0.0141], ["N", 0.3357, 0.5035, 0.0144], ["N", 0.5068, 0.8364, 0.0125], ["N", 0.5066, 0.3346, 0.0149], ["N", 0.6636, 0.6613, 0.0137], ["N", 0.8447, 0.0018, 0.0143], ["N", 0.6739, 0.1686, 0.0129], ["N", 0.8337, 0.5009, 0.0143], ["N", 0.0083, 0.8311, 0.014], ["N", 0.0011, 0.3426, 0.0144], ["Ga", 0.1681, 0.6671, 0.0565], ["Ga", 0.3351, 0.9981, 0.0575], ["Ga", 0.1652, 0.167, 0.0578], ["Ga", 0.3342, 0.5016, 0.0568], ["Ga", 0.5006, 0.8336, 0.0558], ["Ga", 0.5034, 0.3359, 0.0578], ["Ga", 0.6662, 0.6661, 0.0565], ["Ga", 0.8345, 0.0003, 0.0568], ["Ga", 0.6672, 0.1666, 0.0559], ["Ga", 0.8337, 0.4999, 0.0567], ["Ga", 0.0011, 0.8326, 0.0566], ["Ga", 0.9991, 0.3348, 0.0568], ["N", 0.0, 0.5, 0.071], ["N", 0.1667, 0.8333, 0.071], ["N", 0.0, 0.0, 0.071], ["N", 0.1667, 0.3333, 0.071], ["N", 0.3333, 0.6667, 0.071], ["N", 0.3333, 0.1667, 0.071], ["N", 0.5, 0.5, 0.071], ["N", 0.6667, 0.8333, 0.071], ["N", 0.5, 0.0, 0.071], ["N", 0.6667, 0.3333, 0.071], ["N", 0.8333, 0.6667, 0.071], ["N", 0.8333, 0.1667, 0.071], ["Ga", 0.0, 0.5, 0.1139], ["Ga", 0.1667, 0.8333, 0.1139], ["Ga", 0.0, 0.0, 0.1139], ["Ga", 0.1667, 0.3333, 0.1139], ["Ga", 0.3333, 0.6667, 0.1139], ["Ga", 0.3333, 0.1667, 0.1139], ["Ga", 0.5, 0.5, 0.1139], ["Ga", 0.6667, 0.8333, 0.1139], ["Ga", 0.5, 0.0, 0.1139], ["Ga", 0.6667, 0.3333, 0.1139], ["Ga", 0.8333, 0.6667, 0.1139], ["Ga", 0.8333, 0.1667, 0.1139], ["N", 0.1667, 0.6667, 0.1279], ["N", 0.3333, 1.0, 0.1279], ["N", 0.1667, 0.1667, 0.1279], ["N", 0.3333, 0.5, 0.1279], ["N", 0.5, 0.8333, 0.1279], ["N", 0.5, 0.3333, 0.1279], ["N", 0.6667, 0.6667, 0.1279], ["N", 0.8333, 1.0, 0.1279], ["N", 0.6667, 0.1667, 0.1279], ["N", 0.8333, 0.5, 0.1279], ["N", 0.0, 0.8333, 0.1279], ["N", 1.0, 0.3333, 0.1279], ["Ga", 0.1667, 0.6667, 0.1709], ["Ga", 0.3333, 1.0, 0.1709], ["Ga", 0.1667, 0.1667, 0.1709], ["Ga", 0.3333, 0.5, 0.1709], ["Ga", 0.5, 0.8333, 0.1709], ["Ga", 0.5, 0.3333, 0.1709], ["Ga", 0.6667, 0.6667, 0.1709], ["Ga", 0.8333, 1.0, 0.1709], ["Ga", 0.6667, 0.1667, 0.1709], ["Ga", 0.8333, 0.5, 0.1709], ["Ga", 0.0, 0.8333, 0.1709], ["Ga", 1.0, 0.3333, 0.1709], ["N", 0.0, 0.5, 0.1849], ["N", 0.1667, 0.8333, 0.1849], ["N", 0.0, 0.0, 0.1849], ["N", 0.1667, 0.3333, 0.1849], ["N", 0.3333, 0.6667, 0.1849], ["N", 0.3333, 0.1667, 0.1849], ["N", 0.5, 0.5, 0.1849], ["N", 0.6667, 0.8333, 0.1849], ["N", 0.5, 0.0, 0.1849], ["N", 0.6667, 0.3333, 0.1849], ["N", 0.8333, 0.6667, 0.1849], ["N", 0.8333, 0.1667, 0.1849], ["Ga", 0.0, 0.5, 0.2278], ["Ga", 0.1667, 0.8333, 0.2278], ["Ga", 0.0, 0.0, 0.2278], ["Ga", 0.1667, 0.3333, 0.2278], ["Ga", 0.3333, 0.6667, 0.2278], ["Ga", 0.3333, 0.1667, 0.2278], ["Ga", 0.5, 0.5, 0.2278], ["Ga", 0.6667, 0.8333, 0.2278], ["Ga", 0.5, 0.0, 0.2278], ["Ga", 0.6667, 0.3333, 0.2278], ["Ga", 0.8333, 0.6667, 0.2278], ["Ga", 0.8333, 0.1667, 0.2278], ["N", 0.1667, 0.6667, 0.2418], ["N", 0.3333, 1.0, 0.2418], ["N", 0.1667, 0.1667, 0.2418], ["N", 0.3333, 0.5, 0.2418], ["N", 0.5, 0.8333, 0.2418], ["N", 0.5, 0.3333, 0.2418], ["N", 0.6667, 0.6667, 0.2418], ["N", 0.8333, 1.0, 0.2418], ["N", 0.6667, 0.1667, 0.2418], ["N", 0.8333, 0.5, 0.2418], ["N", 0.0, 0.8333, 0.2418], ["N", 1.0, 0.3333, 0.2418], ["H", 0.3333, 1.0, 0.2642], ["H", 0.1667, 0.1667, 0.2642], ["H", 0.3333, 0.5, 0.2642], ["H", 0.5, 0.8333, 0.2642], ["H", 0.6667, 0.6667, 0.2642], ["H", 0.6667, 0.1667, 0.2642], ["H", 0.8333, 0.5, 0.2642], ["H", 0.0, 0.8333, 0.2642], ["H", 1.0, 0.3333, 0.2642], ["O", 0.3237, 0.6614, 0.6565], ["Tb", 0.5555, 0.8112, 0.8112], ["O", 0.8506, 0.1735, 0.6537], ["Tb", 0.823, 0.3091, 0.6831], ["O", 0.4997, 0.3123, 0.7068], ["Tb", 0.6587, 0.5177, 0.6864], ["O", 0.1842, 0.8581, 0.8981], ["O", 0.6525, 0.8413, 0.6576], ["O", 0.8635, 0.1657, 0.96], ["O", 0.4864, 0.9662, 0.832], ["O", 0.9802, 0.3371, 0.7172], ["O", 0.3558, 0.6774, 0.8331], ["Tb", 0.3893, 0.0729, 0.811], ["O", 0.1979, 0.4022, 0.8424], ["O", 0.3185, 0.1526, 0.6564], ["O", 0.8377, 0.216, 0.8476], ["Tb", 0.6433, 0.0241, 0.8685], ["Tb", 0.8289, 0.0048, 0.6804], ["O", 0.3451, 0.1702, 0.9071], ["O", 0.2684, 0.4546, 0.7767], ["O", 0.3407, 0.6656, 0.957], ["Tb", 0.2447, 0.8238, 0.7421], ["O", 0.1562, 0.8427, 0.6569], ["O", 0.2047, 0.1734, 0.7199], ["O", 0.7249, 0.0115, 0.9097], ["Tb", 0.1459, 0.0234, 0.875], ["O", 0.4395, 0.3023, 0.7879], ["O", 0.1831, 0.9021, 0.8349], ["Tb", 0.5176, 0.2995, 0.8719], ["O", 0.2288, 0.8829, 0.9597], ["O", 0.9172, 0.8533, 0.7899], ["O", 0.1325, 0.6369, 0.7143], ["O", 0.9916, 0.4907, 0.6563], ["Tb", 0.6496, 0.0139, 0.7439], ["Tb", 0.4933, 0.1414, 0.6777], ["Tb", 0.1629, 0.4972, 0.6837], ["O", 0.5868, 0.1614, 0.8941], ["O", 0.1524, 0.3487, 0.962], ["Tb", 0.6397, 0.501, 0.8048], ["O", 0.7214, 0.0149, 0.7907], ["Tb", 0.1484, 0.9936, 0.6885], ["Tb", 0.3908, 0.5591, 0.8686], ["O", 0.6602, 0.3252, 0.8327], ["O", 0.3336, 0.1785, 0.8453], ["O", 0.2445, 0.4325, 0.903], ["O", 0.168, 0.3382, 0.656], ["Tb", 0.1535, 0.5188, 0.8073], ["O", 0.8255, 0.6248, 0.8383], ["Tb", 0.0296, 0.7846, 0.9372], ["Tb", 0.3998, 0.1825, 0.7458], ["Tb", 0.8885, 0.9994, 0.9336], ["O", 0.2919, 0.4595, 0.7149], ["O", 0.0637, 0.594, 0.8435], ["Tb", 0.9502, 0.5041, 0.7474], ["O", 0.9493, 0.3645, 0.7832], ["O", 0.4729, 0.9733, 0.6514], ["O", 0.8278, 0.6699, 0.9602], ["Tb", 0.2589, 0.2802, 0.9328], ["O", 0.8274, 0.4899, 0.7078], ["O", 0.5187, 0.4916, 0.8477], ["O", 0.5357, 0.0117, 0.9557], ["O", 0.5909, 0.6644, 0.7852], ["Tb", 0.7445, 0.7066, 0.8722], ["O", 0.1255, 0.6669, 0.7778], ["O", 0.699, 0.8586, 0.8464], ["O", 0.5826, 0.1522, 0.7683], ["O", 0.8235, 0.6599, 0.6564], ["Tb", 0.8305, 0.7759, 0.7463], ["O", 0.6345, 0.6384, 0.722], ["Tb", 0.7484, 0.2253, 0.8029], ["O", 0.2738, 0.9883, 0.7722], ["O", 0.0483, 0.9912, 0.9605], ["Tb", 0.1152, 0.2863, 0.745], ["Tb", 0.2558, 0.2821, 0.8135], ["O", 0.0186, 0.8161, 0.7193], ["Tb", 0.3811, 0.9966, 0.9227], ["O", 0.9968, 0.9989, 0.6583], ["Tb", 0.1361, 0.4997, 0.936], ["Tb", 0.6524, 0.5191, 0.937], ["Tb", 0.2662, 0.7916, 0.8585], ["Tb", 0.4498, 0.6012, 0.7463], ["O", 0.0725, 0.1445, 0.9059], ["O", 0.4537, 0.8074, 0.7367], ["O", 0.5683, 0.6462, 0.9045], ["Tb", 0.4779, 0.8317, 0.6805], ["O", 0.8254, 0.5759, 0.774], ["O", 0.0832, 0.1677, 0.7844], ["O", 0.4548, 0.4324, 0.9603], ["O", 0.7018, 0.8397, 0.9604], ["Tb", 0.9958, 0.6695, 0.681], ["Tb", 0.8576, 0.4513, 0.8631], ["Tb", 0.3263, 0.3296, 0.6821], ["O", 0.0517, 0.1091, 0.8457], ["O", 0.6642, 0.3286, 0.656], ["Tb", 0.7419, 0.2186, 0.9316], ["O", 0.8112, 0.9605, 0.7285], ["O", 0.6572, 0.0874, 0.6995], ["Tb", 0.0051, 0.7341, 0.8078], ["O", 0.0198, 0.5728, 0.9602], ["O", 0.3452, 0.0032, 0.7114], ["O", 0.942, 0.3788, 0.9027], ["O", 0.7158, 0.4862, 0.8932], ["Tb", 0.9103, 0.0195, 0.8097], ["O", 0.4942, 0.4889, 0.6561], ["Tb", 0.0366, 0.2702, 0.8739], ["O", 0.9187, 0.8433, 0.9014], ["O", 0.6721, 0.3418, 0.958], ["O", 0.4322, 0.8462, 0.8934], ["Tb", 0.5339, 0.8011, 0.9316]]}, "structure_after_r2scan": {"lattice_angstrom": [[9.567, 5.524, 0.0], [-9.567, 5.524, 0.0], [0.0, 0.0, 45.603]], "sites_fractional": [["Ga", 0.9952, 0.4956, 0.6146], ["Ga", 0.165, 0.8334, 0.6165], ["Ga", 0.9973, 0.9964, 0.6167], ["Ga", 0.1614, 0.3297, 0.6152], ["Ga", 0.3283, 0.6617, 0.6152], ["Ga", 0.327, 0.1616, 0.6146], ["Ga", 0.4952, 0.4967, 0.6155], ["Ga", 0.6619, 0.8293, 0.6158], ["Ga", 0.4951, 0.993, 0.6118], ["Ga", 0.6633, 0.3312, 0.6149], ["Ga", 0.8288, 0.6649, 0.6156], ["Ga", 0.8324, 0.1643, 0.6136], ["N", 0.1628, 0.665, 0.6019], ["N", 0.3286, 0.9973, 0.6003], ["N", 0.1615, 0.163, 0.6014], ["N", 0.3292, 0.4965, 0.6011], ["N", 0.4961, 0.8258, 0.6004], ["N", 0.4954, 0.3292, 0.6013], ["N", 0.6622, 0.664, 0.6016], ["N", 0.8302, 0.9947, 0.6015], ["N", 0.6638, 0.1639, 0.6008], ["N", 0.8297, 0.4979, 0.6012], ["N", 0.9969, 0.831, 0.6017], ["N", 0.9979, 0.3323, 0.6003], ["Ga", 0.1664, 0.667, 0.5588], ["Ga", 0.3318, 0.9996, 0.558], ["Ga", 0.1656, 0.1661, 0.5586], ["Ga", 0.333, 0.4997, 0.5586], ["Ga", 0.4998, 0.8316, 0.558], ["Ga", 0.4994, 0.3329, 0.5585], ["Ga", 0.6662, 0.6665, 0.5588], ["Ga", 0.8332, 0.9988, 0.5587], ["Ga", 0.6667, 0.167, 0.5581], ["Ga", 0.833, 0.5001, 0.5585], ["Ga", 0.9997, 0.8333, 0.559], ["Ga", 0.0004, 0.3337, 0.558], ["N", 0.0, 0.5, 0.5443], ["N", 0.1667, 0.8333, 0.5443], ["N", 0.0, 0.0, 0.5443], ["N", 0.1667, 0.3333, 0.5443], ["N", 0.3333, 0.6667, 0.5443], ["N", 0.3333, 0.1667, 0.5443], ["N", 0.5, 0.5, 0.5443], ["N", 0.6667, 0.8333, 0.5443], ["N", 0.5, 0.0, 0.5443], ["N", 0.6667, 0.3333, 0.5443], ["N", 0.8333, 0.6667, 0.5443], ["N", 0.8333, 0.1667, 0.5443], ["Ga", 0.0, 0.5, 0.5014], ["Ga", 0.1667, 0.8333, 0.5014], ["Ga", 0.0, 0.0, 0.5014], ["Ga", 0.1667, 0.3333, 0.5014], ["Ga", 0.3333, 0.6667, 0.5014], ["Ga", 0.3333, 0.1667, 0.5014], ["Ga", 0.5, 0.5, 0.5014], ["Ga", 0.6667, 0.8333, 0.5014], ["Ga", 0.5, 0.0, 0.5014], ["Ga", 0.6667, 0.3333, 0.5014], ["Ga", 0.8333, 0.6667, 0.5014], ["Ga", 0.8333, 0.1667, 0.5014], ["N", 0.1667, 0.6667, 0.4873], ["N", 0.3333, 1.0, 0.4873], ["N", 0.1667, 0.1667, 0.4873], ["N", 0.3333, 0.5, 0.4873], ["N", 0.5, 0.8333, 0.4873], ["N", 0.5, 0.3333, 0.4873], ["N", 0.6667, 0.6667, 0.4873], ["N", 0.8333, 1.0, 0.4873], ["N", 0.6667, 0.1667, 0.4873], ["N", 0.8333, 0.5, 0.4873], ["N", 0.0, 0.8333, 0.4873], ["N", 1.0, 0.3333, 0.4873], ["Ga", 0.1667, 0.6667, 0.4444], ["Ga", 0.3333, 1.0, 0.4444], ["Ga", 0.1667, 0.1667, 0.4444], ["Ga", 0.3333, 0.5, 0.4444], ["Ga", 0.5, 0.8333, 0.4444], ["Ga", 0.5, 0.3333, 0.4444], ["Ga", 0.6667, 0.6667, 0.4444], ["Ga", 0.8333, 1.0, 0.4444], ["Ga", 0.6667, 0.1667, 0.4444], ["Ga", 0.8333, 0.5, 0.4444], ["Ga", 0.0, 0.8333, 0.4444], ["Ga", 1.0, 0.3333, 0.4444], ["N", 0.0, 0.5, 0.4304], ["N", 0.1667, 0.8333, 0.4304], ["N", 0.0, 0.0, 0.4304], ["N", 0.1667, 0.3333, 0.4304], ["N", 0.3333, 0.6667, 0.4304], ["N", 0.3333, 0.1667, 0.4304], ["N", 0.5, 0.5, 0.4304], ["N", 0.6667, 0.8333, 0.4304], ["N", 0.5, 0.0, 0.4304], ["N", 0.6667, 0.3333, 0.4304], ["N", 0.8333, 0.6667, 0.4304], ["N", 0.8333, 0.1667, 0.4304], ["Ga", 0.0, 0.5, 0.3875], ["Ga", 0.1667, 0.8333, 0.3875], ["Ga", 0.0, 0.0, 0.3875], ["Ga", 0.1667, 0.3333, 0.3875], ["Ga", 0.3333, 0.6667, 0.3875], ["Ga", 0.3333, 0.1667, 0.3875], ["Ga", 0.5, 0.5, 0.3875], ["Ga", 0.6667, 0.8333, 0.3875], ["Ga", 0.5, 0.0, 0.3875], ["Ga", 0.6667, 0.3333, 0.3875], ["Ga", 0.8333, 0.6667, 0.3875], ["Ga", 0.8333, 0.1667, 0.3875], ["N", 0.1667, 0.6667, 0.3734], ["N", 0.3333, 1.0, 0.3734], ["N", 0.1667, 0.1667, 0.3734], ["N", 0.3333, 0.5, 0.3734], ["N", 0.5, 0.8333, 0.3734], ["N", 0.5, 0.3333, 0.3734], ["N", 0.6667, 0.6667, 0.3734], ["N", 0.8333, 1.0, 0.3734], ["N", 0.6667, 0.1667, 0.3734], ["N", 0.8333, 0.5, 0.3734], ["N", 0.0, 0.8333, 0.3734], ["N", 1.0, 0.3333, 0.3734], ["H", 0.3333, 1.0, 0.3511], ["H", 0.1667, 0.1667, 0.3511], ["H", 0.3333, 0.5, 0.3511], ["H", 0.5, 0.8333, 0.3511], ["H", 0.6667, 0.6667, 0.3511], ["H", 0.6667, 0.1667, 0.3511], ["H", 0.8333, 0.5, 0.3511], ["H", 0.0, 0.8333, 0.3511], ["H", 1.0, 0.3333, 0.3511], ["Ga", 0.0009, 0.5117, 0.9992], ["Ga", 0.1764, 0.8409, 0.9986], ["Ga", 0.0131, 0.0073, 0.0002], ["Ga", 0.1649, 0.3422, 0.0027], ["Ga", 0.3363, 0.6708, 0.9983], ["Ga", 0.3387, 0.171, 0.0085], ["Ga", 0.4891, 0.491, 0.9999], ["Ga", 0.6734, 0.8337, 0.0007], ["Ga", 0.5108, 0.0043, 0.9969], ["Ga", 0.6714, 0.3365, 0.9988], ["Ga", 0.834, 0.6702, 0.0007], ["Ga", 0.8417, 0.1684, 0.9995], ["N", 0.1726, 0.6738, 0.0136], ["N", 0.343, 0.0047, 0.0137], ["N", 0.1738, 0.1769, 0.0156], ["N", 0.3345, 0.506, 0.0148], ["N", 0.5047, 0.8369, 0.0129], ["N", 0.5067, 0.3356, 0.0154], ["N", 0.6615, 0.6602, 0.0139], ["N", 0.8423, 0.0017, 0.0143], ["N", 0.6723, 0.1696, 0.0129], ["N", 0.8335, 0.5035, 0.0143], ["N", 0.0065, 0.8367, 0.0136], ["N", 0.9981, 0.3418, 0.0147], ["Ga", 0.1675, 0.6671, 0.0563], ["Ga", 0.3348, 0.998, 0.0573], ["Ga", 0.1656, 0.1677, 0.0584], ["Ga", 0.3341, 0.5018, 0.0571], ["Ga", 0.5002, 0.8336, 0.056], ["Ga", 0.5034, 0.336, 0.058], ["Ga", 0.6659, 0.6656, 0.0566], ["Ga", 0.8343, 0.0004, 0.0568], ["Ga", 0.6672, 0.1668, 0.0559], ["Ga", 0.8336, 0.5002, 0.0567], ["Ga", 0.0009, 0.8333, 0.0565], ["Ga", 0.9985, 0.3346, 0.057], ["N", 0.0, 0.5, 0.071], ["N", 0.1667, 0.8333, 0.071], ["N", 0.0, 0.0, 0.071], ["N", 0.1667, 0.3333, 0.071], ["N", 0.3333, 0.6667, 0.071], ["N", 0.3333, 0.1667, 0.071], ["N", 0.5, 0.5, 0.071], ["N", 0.6667, 0.8333, 0.071], ["N", 0.5, 0.0, 0.071], ["N", 0.6667, 0.3333, 0.071], ["N", 0.8333, 0.6667, 0.071], ["N", 0.8333, 0.1667, 0.071], ["Ga", 0.0, 0.5, 0.1139], ["Ga", 0.1667, 0.8333, 0.1139], ["Ga", 0.0, 0.0, 0.1139], ["Ga", 0.1667, 0.3333, 0.1139], ["Ga", 0.3333, 0.6667, 0.1139], ["Ga", 0.3333, 0.1667, 0.1139], ["Ga", 0.5, 0.5, 0.1139], ["Ga", 0.6667, 0.8333, 0.1139], ["Ga", 0.5, 0.0, 0.1139], ["Ga", 0.6667, 0.3333, 0.1139], ["Ga", 0.8333, 0.6667, 0.1139], ["Ga", 0.8333, 0.1667, 0.1139], ["N", 0.1667, 0.6667, 0.1279], ["N", 0.3333, 1.0, 0.1279], ["N", 0.1667, 0.1667, 0.1279], ["N", 0.3333, 0.5, 0.1279], ["N", 0.5, 0.8333, 0.1279], ["N", 0.5, 0.3333, 0.1279], ["N", 0.6667, 0.6667, 0.1279], ["N", 0.8333, 1.0, 0.1279], ["N", 0.6667, 0.1667, 0.1279], ["N", 0.8333, 0.5, 0.1279], ["N", 0.0, 0.8333, 0.1279], ["N", 1.0, 0.3333, 0.1279], ["Ga", 0.1667, 0.6667, 0.1709], ["Ga", 0.3333, 1.0, 0.1709], ["Ga", 0.1667, 0.1667, 0.1709], ["Ga", 0.3333, 0.5, 0.1709], ["Ga", 0.5, 0.8333, 0.1709], ["Ga", 0.5, 0.3333, 0.1709], ["Ga", 0.6667, 0.6667, 0.1709], ["Ga", 0.8333, 1.0, 0.1709], ["Ga", 0.6667, 0.1667, 0.1709], ["Ga", 0.8333, 0.5, 0.1709], ["Ga", 0.0, 0.8333, 0.1709], ["Ga", 1.0, 0.3333, 0.1709], ["N", 0.0, 0.5, 0.1849], ["N", 0.1667, 0.8333, 0.1849], ["N", 0.0, 0.0, 0.1849], ["N", 0.1667, 0.3333, 0.1849], ["N", 0.3333, 0.6667, 0.1849], ["N", 0.3333, 0.1667, 0.1849], ["N", 0.5, 0.5, 0.1849], ["N", 0.6667, 0.8333, 0.1849], ["N", 0.5, 0.0, 0.1849], ["N", 0.6667, 0.3333, 0.1849], ["N", 0.8333, 0.6667, 0.1849], ["N", 0.8333, 0.1667, 0.1849], ["Ga", 0.0, 0.5, 0.2278], ["Ga", 0.1667, 0.8333, 0.2278], ["Ga", 0.0, 0.0, 0.2278], ["Ga", 0.1667, 0.3333, 0.2278], ["Ga", 0.3333, 0.6667, 0.2278], ["Ga", 0.3333, 0.1667, 0.2278], ["Ga", 0.5, 0.5, 0.2278], ["Ga", 0.6667, 0.8333, 0.2278], ["Ga", 0.5, 0.0, 0.2278], ["Ga", 0.6667, 0.3333, 0.2278], ["Ga", 0.8333, 0.6667, 0.2278], ["Ga", 0.8333, 0.1667, 0.2278], ["N", 0.1667, 0.6667, 0.2418], ["N", 0.3333, 1.0, 0.2418], ["N", 0.1667, 0.1667, 0.2418], ["N", 0.3333, 0.5, 0.2418], ["N", 0.5, 0.8333, 0.2418], ["N", 0.5, 0.3333, 0.2418], ["N", 0.6667, 0.6667, 0.2418], ["N", 0.8333, 1.0, 0.2418], ["N", 0.6667, 0.1667, 0.2418], ["N", 0.8333, 0.5, 0.2418], ["N", 0.0, 0.8333, 0.2418], ["N", 1.0, 0.3333, 0.2418], ["H", 0.3333, 1.0, 0.2642], ["H", 0.1667, 0.1667, 0.2642], ["H", 0.3333, 0.5, 0.2642], ["H", 0.5, 0.8333, 0.2642], ["H", 0.6667, 0.6667, 0.2642], ["H", 0.6667, 0.1667, 0.2642], ["H", 0.8333, 0.5, 0.2642], ["H", 0.0, 0.8333, 0.2642], ["H", 1.0, 0.3333, 0.2642], ["O", 0.3218, 0.6564, 0.6562], ["Tb", 0.5469, 0.8024, 0.8117], ["O", 0.8466, 0.1687, 0.6533], ["Tb", 0.8164, 0.3024, 0.6832], ["O", 0.4943, 0.306, 0.7065], ["Tb", 0.6526, 0.5133, 0.6864], ["O", 0.1754, 0.8415, 0.8973], ["O", 0.653, 0.8386, 0.6572], ["O", 0.8538, 0.1555, 0.9601], ["O", 0.4737, 0.9545, 0.8322], ["O", 0.9739, 0.3299, 0.7171], ["O", 0.3459, 0.6659, 0.8329], ["Tb", 0.3816, 0.0688, 0.8118], ["O", 0.1878, 0.3941, 0.8433], ["O", 0.3138, 0.1461, 0.6559], ["O", 0.828, 0.2126, 0.8481], ["Tb", 0.6354, 0.0184, 0.8689], ["Tb", 0.8279, 0.0022, 0.6808], ["O", 0.3297, 0.1547, 0.9075], ["O", 0.2607, 0.4449, 0.7775], ["O", 0.3338, 0.6671, 0.9575], ["Tb", 0.2422, 0.8169, 0.7428], ["O", 0.154, 0.8374, 0.6567], ["O", 0.1984, 0.167, 0.7199], ["O", 0.7216, 0.0067, 0.9102], ["Tb", 0.1362, 0.0132, 0.8754], ["O", 0.4299, 0.294, 0.7887], ["O", 0.1739, 0.8957, 0.8347], ["Tb", 0.5051, 0.2927, 0.8739], ["O", 0.2052, 0.8744, 0.9587], ["O", 0.9056, 0.8428, 0.7907], ["O", 0.1261, 0.6306, 0.7146], ["O", 0.9861, 0.4845, 0.6559], ["Tb", 0.6426, 0.007, 0.7443], ["Tb", 0.4873, 0.1338, 0.6777], ["Tb", 0.1587, 0.4925, 0.6836], ["O", 0.5774, 0.1541, 0.8948], ["O", 0.1473, 0.3514, 0.9634], ["Tb", 0.629, 0.4922, 0.8055], ["O", 0.7108, 0.0095, 0.7915], ["Tb", 0.1422, 0.9865, 0.6891], ["Tb", 0.3791, 0.551, 0.8699], ["O", 0.6428, 0.3118, 0.8336], ["O", 0.3234, 0.1706, 0.8465], ["O", 0.2327, 0.412, 0.9035], ["O", 0.1627, 0.3328, 0.6554], ["Tb", 0.1423, 0.5077, 0.8077], ["O", 0.8131, 0.611, 0.8386], ["Tb", 0.0179, 0.7443, 0.9341], ["Tb", 0.3941, 0.1776, 0.7463], ["Tb", 0.8789, 0.9795, 0.9345], ["O", 0.2853, 0.4519, 0.7152], ["O", 0.0529, 0.5854, 0.8436], ["Tb", 0.9435, 0.4978, 0.7475], ["O", 0.9409, 0.3545, 0.7829], ["O", 0.4701, 0.9651, 0.6512], ["O", 0.8282, 0.677, 0.9604], ["Tb", 0.2307, 0.2459, 0.9366], ["O", 0.8209, 0.4842, 0.7077], ["O", 0.5115, 0.4876, 0.8491], ["O", 0.5264, 0.0064, 0.9561], ["O", 0.5865, 0.658, 0.7852], ["Tb", 0.7327, 0.6949, 0.8725], ["O", 0.1172, 0.6587, 0.7782], ["O", 0.6895, 0.85, 0.847], ["O", 0.5748, 0.1471, 0.7679], ["O", 0.8184, 0.6543, 0.6558], ["Tb", 0.8207, 0.7669, 0.7469], ["O", 0.6241, 0.6333, 0.7217], ["Tb", 0.7393, 0.2203, 0.803], ["O", 0.2659, 0.9819, 0.7726], ["O", 0.0681, 0.0414, 0.9616], ["Tb", 0.1088, 0.2793, 0.7452], ["Tb", 0.243, 0.2715, 0.8145], ["O", 0.0087, 0.8078, 0.7194], ["Tb", 0.3703, 0.986, 0.9226], ["O", 0.9936, 0.9941, 0.6577], ["Tb", 0.1387, 0.495, 0.9355], ["Tb", 0.6422, 0.522, 0.9381], ["Tb", 0.2594, 0.784, 0.8575], ["Tb", 0.4414, 0.595, 0.747], ["O", 0.0567, 0.127, 0.9056], ["O", 0.4476, 0.8012, 0.7376], ["O", 0.559, 0.64, 0.9057], ["Tb", 0.4776, 0.825, 0.6808], ["O", 0.8154, 0.5649, 0.7745], ["O", 0.0735, 0.1574, 0.7845], ["O", 0.4434, 0.4218, 0.9615], ["O", 0.6904, 0.8265, 0.9612], ["Tb", 0.9904, 0.664, 0.6809], ["Tb", 0.8453, 0.4386, 0.8636], ["Tb", 0.3206, 0.3231, 0.682], ["O", 0.0444, 0.1026, 0.8457], ["O", 0.6584, 0.3236, 0.6557], ["Tb", 0.7383, 0.2179, 0.932], ["O", 0.8043, 0.9533, 0.7292], ["O", 0.6515, 0.0782, 0.6993], ["Tb", 0.9945, 0.7232, 0.8084], ["O", 0.0075, 0.5565, 0.9594], ["O", 0.3383, 0.9963, 0.7116], ["O", 0.9349, 0.3751, 0.9031], ["O", 0.7086, 0.4819, 0.8947], ["Tb", 0.8999, 0.011, 0.8101], ["O", 0.4884, 0.4835, 0.6555], ["Tb", 0.0266, 0.2604, 0.875], ["O", 0.9092, 0.8269, 0.9022], ["O", 0.6686, 0.3439, 0.9583], ["O", 0.4255, 0.8382, 0.8931], ["Tb", 0.5268, 0.7983, 0.9319]]}, "definitions": "The barrier for holes is the channel's valence edge less the insulator's, and that for electrons is the insulator's conduction edge less the channel's. By our own rule, the glass's valence edge passes over one filled level for every 20 anions, which in oxides usually puts it 0.2 to 0.7 eV under the highest, and with nitrogen can put it further. Its conduction edge passes over up to as many empty levels that are spread over fewer than ten atoms.", "run_times": ["r²SCAN and HSE06 on the channel's crystal in our DFT code (4 atoms): 11 s on 16 vCPUs (Intel Xeon).", "melt, quench and vibrations of the glass with PET-MAD, 6 runs (95 atoms): 2,027 to 2,539 s each on 4 vCPUs (AMD EPYC).", "r²SCAN relaxation of the glass in our DFT code, 6 runs (95 atoms): 109 to 561 s each on 16 vCPUs (AMD EPYC, Intel Xeon).", "levels of the glass in our DFT code, once with HSE06 and twice with dielectric-dependent PBE0, 6 runs (95 atoms): 208 to 405 s each on 16 vCPUs (AMD EPYC).", "melt and quench of the insulator on the channel with PET-MAD, 10 runs (277 atoms): 827 to 2,164 s each on 16 vCPUs (AMD EPYC, Intel Xeon).", "r²SCAN relaxation of the stack in our DFT code, 10 runs (367 atoms): 367 to 754 s each on 16 vCPUs (AMD EPYC, Intel Xeon)."]}